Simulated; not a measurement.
{"formula": "Ni2PtP", "space_group": "Cmcm", "property": "orbital make-up of the electronic states", "method": {"name": "r²SCAN, with Löwdin's projections of the states", "program": "our DFT code", "known_error": "In our tests on 61 crystals, our DFT code and VASP agreed within 0.05 eV on a centre and 1 point on a share nine times in ten, but another choice of orbitals often changes a share by 10 to 60% of itself, and typically moves a centre by 0.1 eV, or by 0.3 for an early metal's d and 0.7 for a metal's p."}, "notes": ["Our DFT code projects the states on free atoms' orbitals, made orthogonal by Löwdin's method, and our own script averages over energy, so counts and shares are approximate.", "A shell's centre is the mean energy of the middle 80% of its filled states, over all its element's atoms, and its marks are the means around their 10% and 90% points. Its count includes its share of the bonds, so a formally empty shell has one too.", "Energies are from the Fermi level, and states are counted down to −12 eV, or −17 for P 3p. A shell may have gaps between its marks, so its centre is a mean and needn't be a level. Weight in a distant band can pull a mark far out, and the centre too.", "Densities of states are of both spins, and are converged to about 5%, except beside narrow peaks and in dips. Those at the Fermi level are averaged over about 0.1 eV, so beside a steep edge they take in its tail.", "The rest of the states lies in shells that aren't named, such as most elements' outer s, or in no orbital, as between the atoms. Most metals' empty p shells aren't projected on, so their neighbours' counts and shares take in part of that weight.", "These states are calculated without spin–orbit coupling, which would split Pt 5d."], "structure": {"cell": {"a": 3.483, "b": 8.255, "c": 6.612}, "sites": [["Ni", "8f", 0, 0.1472, 0.055], ["Pt", "4c", 0, 0.4469, 0.25], ["P", "4c", 0, 0.735, 0.25]], "relaxed_in": "r²SCAN", "starting_structure": "a calculated one from the Alexandria database"}, "values": {"filled_shells": {"Ni 3d": {"electrons_per_atom": 8.9, "centre_eV": -2.15, "lower_mark_eV": -4.5, "upper_mark_eV": -0.7}, "Pt 5d": {"electrons_per_atom": 8.9, "centre_eV": -3.83, "lower_mark_eV": -6.6, "upper_mark_eV": -1.3}, "P 3p": {"electrons_per_atom": 3.7, "centre_eV": -6.38, "lower_mark_eV": -8.4, "upper_mark_eV": -2.4}}, "states_at_the_fermi_level_per_eV_per_atom": 0.38, "mean_states_per_eV_per_atom_in_ranges_from_the_fermi_level": {"−1.5 to 0 eV": 1.19, "−0.3 to 0 eV": 0.45, "0 to 0.3 eV": 0.34, "0 to 1.5 eV": 0.36}, "shares_at_the_fermi_level_percent": {"Ni 3d": 58, "Pt 5d": 15, "P 3p": 14, "the rest": 13}, "states_at_the_fermi_level_per_eV_per_atom_of_its_element": {"Ni 3d": 0.44, "Pt 5d": 0.22, "P 3p": 0.21}}, "ground_state": {"method": "r²SCAN", "program": "our DFT code", "energy_above_hull_meV_per_atom": 0, "magnetic_order": "none"}, "notes_on_the_results": {"notes": ["Within 1.5 eV of the Fermi level the density of states, per eV and atom and averaged over about 0.1 eV, is highest (1.75) at −1.05 eV. Within 1.5 eV of the Fermi level it is lowest (0.30) at +0.70 eV."]}, "run_times": {"this_property": ["Our DFT code, r²SCAN single point with density of states (8 atoms, 726 k-points, 4,000-point k-mesh for the density of states): 30 s on 16 vCPUs (AMD EPYC)."]}}